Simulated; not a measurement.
{"formula": "Cr5Rh6Sb", "space_group": "C2/m", "property": "Bader charges", "method": {"name": "r²SCAN, with Bader's analysis of the density", "program": "our DFT code", "known_error": "In our tests on over 100 crystals, our DFT code's and VASP's mean charges of an element differed by 0.01 e in the median, and by about 0.3 e at most, in perchlorates, where our DFT code's match a calculation with all the electrons."}, "notes": ["Sites are numbered by element in the order of the structure's list, and are given only where an element's atoms differ by 0.05 e or more.", "A Bader charge is not an oxidation state: in a salt it's usually smaller, and in an alloy it also counts how the atoms share the space.", "Our own script averages the atoms' charges, and gives any maximum of the density on a bond between two like atoms of a non-metal or metalloid to those atoms.", "Electrons between the atoms, as in an electride, count as an atom's unless the density has a maximum there.", "The values leave out spin–orbit coupling.", "The remaining notes are on the crystal's structure and ground state.", "r²SCAN can give a metal moments that are too large, or that the real one lacks, and can choose the wrong order.", "r²SCAN's large moments on Cr made several metals' volumes over 5% too large in our tests."], "caution": "The crystal's structure or ground state is in some doubt; see the notes after the results.", "values": {"mean_charges_e": {"Cr": 0.85, "Rh": -0.76, "Sb": 0.32}, "charges_of_unlike_sites_e": {"Cr1": 0.89, "Cr2": 0.83, "Cr3": 0.85}, "mean_basin_volumes_Å3": {"Cr": 10.5, "Rh": 16.8, "Sb": 16.4}}, "structure": {"cell": {"a": 13.335, "b": 5.582, "c": 4.576, "beta": 94.39}, "sites": [["Cr", "2a", 0, 0, 0], ["Cr", "4i", 0.1682, 0, 0.6606], ["Cr", "4i", 0.3274, 0, 0.3488], ["Rh", "4h", 0, 0.2439, 0.5], ["Rh", "8j", 0.168, 0.2472, 0.1599], ["Sb", "2b", 0, 0.5, 0]], "relaxed_in": "r²SCAN", "starting_structure": "a calculated one from the Alexandria database"}, "ground_state": {"method": "r²SCAN", "program": "our DFT code", "energy_above_hull_meV_per_atom": 0, "magnetic_order": "antiferromagnetic"}, "notes_on_the_results": {"notes": ["The remaining notes are on the crystal's structure and ground state.", "The crystal's relaxation began in space group Immm with 12 atoms in the primitive cell, and didn't keep that symmetry.", "Against the structure on which the magnetic orders were first compared, the lowest one's relaxation strains the crystal by up to 14.9% and shifts atoms by up to 0.10 Å."]}, "run_times": {"this_property": ["Our DFT code, r²SCAN single point with Bader charges (24 atoms, 288 k-points, spin-polarised): 1.7 min on 16 vCPUs (AMD EPYC)."]}}